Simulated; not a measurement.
{"formula": "K3B6O10Br", "space_group": "R3m", "property": "an insulator's gap by self-consistent GW, with excitons in the screening", "method": {"name": "QSGW with the vertex, starting from the crystal as relaxed in r²SCAN", "program": "VASP 6.6.1; our DFT code", "as_run": ["QSGW with the vertex, by VASP on top of our DFT code's G₀W₀, on the structure that r²SCAN relaxed in our DFT code, without spin–orbit coupling or phonons. Starting from HSE06, the levels and orbitals are iterated in both G and the screening, first plainly and then with the attraction between electrons and holes in the screening."], "by_quantity": ["band gap, least direct gap: QSGW with the vertex"], "in_general": "Quasiparticle self-consistent GW, with a vertex that adds the attraction between electrons and holes to its screening, and so removes most of plain QSGW's excess. A like method missed measured gaps by 0.3 eV on average over 101 crystals (Großmann and colleagues, 2025). Spin–orbit coupling and phonons, which both narrow gaps, are left out. Our DFT code calculates the first step and VASP the further cycles. Our own scripts extrapolate the first step in plane waves and k-points, add the cycles' change, corrected for their coarse mesh, and interpolate onto denser bands.", "caveats": ["The vertex's step is from 8 k-points, with 53 filled bands and 23 empty ones. The numerical error is about ±0.40 eV, its largest part from the vertex's bands and cycles."]}, "notes": ["QSGW with the vertex, by VASP on top of our DFT code's G₀W₀, on the structure that r²SCAN relaxed in our DFT code, without spin–orbit coupling or phonons. Starting from HSE06, the levels and orbitals are iterated in both G and the screening, first plainly and then with the attraction between electrons and holes in the screening.", "The attraction between electrons and holes makes the electrons screen more strongly, and that is what narrows the gap."], "values": {"band_gap_by_QSGW_with_the_vertex_in_eV": 9.27, "least_direct_gap_by_QSGW_with_the_vertex_in_eV": 9.27}, "structure": {"cell": {"a": 10.114, "c": 8.859}, "sites": [["K", "9b", 0.1527, 0.8473, 0], ["B", "9b", 0.1501, 0.8499, 0.5538], ["B", "9b", 0.2461, 0.7539, 0.3359], ["O", "3a", 0, 0, 0.6624], ["O", "9b", 0.2222, 0.7778, 0.4928], ["O", "18c", 0.1002, 0.4328, 0.2572], ["Br", "3a", 0, 0, 0.2205]], "relaxed_in": "r²SCAN", "starting_structure": "a measured one from the Crystallography Open Database"}, "notes_on_the_results": {"notes": ["Band gap by QSGW with the vertex: 9.27 eV, direct, at Γ. Other k-points, in another valley or along a flat band, lie so near an edge in energy that whether the gap is direct is too close to tell. Taken at face value, the valence band is 0.02 eV lower at a point near k = (0.25, 0.25, 0) than at Γ. Here k is in the reciprocal axes of the conventional cell.", "Between the two edge states HSE06 gives a gap of 7.36 eV, one step of GW from it gives 8.88, QSGW gives 9.61 and QSGW with the vertex gives 9.27."], "on_the_method": {"uncertainty_of_the_calculation": {"band gap": "0.4 eV"}}}, "run_times": {"this_calculation": ["Our DFT code, G₀W₀@HSE06 quasiparticle energies with their ground state (20 atoms, 2×2×2 k-mesh, 650 bands, 100 eV screening cutoff): 38 s on 4 vCPUs (AMD EPYC).", "Our DFT code, G₀W₀@HSE06 quasiparticle energies with their ground state (20 atoms, 32 k-points, 650 bands, 100 eV screening cutoff): 88 s on 16 vCPUs (Intel Xeon).", "Our DFT code, G₀W₀@r²SCAN quasiparticle energies with their ground state, 3 runs (20 atoms, 4 k-points): from 10 s (650 bands, 100 eV screening cutoff) to 29 s (1,320 bands, 165 eV screening cutoff) on 4 vCPUs (AMD EPYC), summing to 56 s.", "Our DFT code, G₀W₀@r²SCAN quasiparticle energies with their ground state (20 atoms, 4 k-points, 2,551 bands, 260 eV screening cutoff): 20 s on 16 vCPUs (AMD EPYC).", "Our DFT code, r²SCAN single point with band energies (20 atoms, 54 k-points, bands at 2 k-points): 7 s on 4 vCPUs (AMD EPYC)."]}}